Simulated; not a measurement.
{"series": "Guests put into the same voids of amorphous W₃₆Si₁₄N₅₀, in which only the guest changes", "guest": "Bi", "host": "amorphous W₃₆Si₁₄N₅₀", "what": "One extra Bi atom, put in turn into each cell's roomiest void and the roomiest that lies 4.5 Å or more from that, and the lowest way that was found out of the place in which it comes to rest. That can be the site of a host atom, which it has pushed away. These are single hops, often uphill or with neighbours moving too, and not a path across the film.", "method": "Plane-wave PAW DFT in our DFT code, in neutral cells at the host's own lattice, with a Gaussian smearing of 0.1 eV and no vibrational terms. r²SCAN relaxed the atoms to about 0.025 eV/Å, and ran climbing-image elastic bands to 0.06, at the one k-point (¼, ¼, ¼) and without the program's default test that a top has only one unstable direction. Its energies are single points with a search for lower electronic states, on a shifted 2×2×2 mesh, with a smooth cutoff centred on 510 eV, and are extrapolated to no smearing. PBEsol and RPBE have the same structures, scaled to the host's volume in that functional, with no relaxation or search of their own, so a very low barrier can come out negative. They start from r²SCAN's state, or for a foreign guest from V to Ni afresh, with a moment on it.", "search": "The learned potential PET-MAD-S 1.6 let the guest fall, up to six times, to any lower state that it found within 2 Å or behind a barrier under 0.3 eV. It then pulled it in up to 16 directions until it rested in a well 2 Å or more away, and relaxed up to six of those paths. r²SCAN ran up to four of the lowest. From r²SCAN's start, another learned potential then made bands to up to 32 points around the guest, and r²SCAN ran up to three of the lowest. Where r²SCAN met a lower start, both searches proposed again from there, for up to six rounds in all. r²SCAN's lowest band from the last start that moves the guest 1.8 Å or more is given, with any that ends in a well preferred. In 1 of the voids a like guest's result pointed to a much lower path or site, so its path, or its whole structure with this guest in its place, was tried too, with more rounds from any lower start. ", "definitions": "The solution energy is the cell's with the guest, less the host's and that of an atom of the guest's element. Where the host relaxed to a lower state once the guest was taken out, that state is the reference (host_settled_by_eV). The barrier is the path's top over its start, and the top over the element is the sum of those two. Any settling of the glass along the path counts in its top and end. Where the guest's resting place includes the chief moves of a still lower state, which the same cell reached once a guest was taken out in another run, that one is the reference (host_settled_in_another_run_by_eV). An element's reference is its crystal, relaxed in each functional: rhombohedral Bi. A rate is (kT/h) exp(−barrier/kT), with that prefactor assumed, for a guest that is already at the start. It ignores the hop back, and so is no rate of diffusion. Neighbours lie within 0.45 Å of the sum of the two covalent radii. Charges and volumes are Bader's, and are null where the program warned of unstable basins at or beside the guest, and for Be, whose charges proved erratic. Moments are Hirshfeld's, and in a host that is otherwise no magnet a small one on the cell alone may be an artefact. atoms_near lists those within 3.6 Å of the guest, by their x, y and z from it in Å. band is at the one k-point, and gives each image's distance of the guest from its start in Å, and its energy in eV. Of the other bands, an unfinished one was usually stopped as too high, so its top is no saddle, and one to no well ends under 0.05 eV below its top. band's_warnings are the program's own codes. estimated_change_at_a_relaxed_volume_eV comes from the pressures and the bulk modulus, and isn't included in any value.", "lab_check": "This missed its check. It rests on three loose measurements of Cu's activation energy, with a mark of 25% on average. The last probably includes the energy of solution, and our mean top over the element is 58% under it. We found no value that we could use for amorphous Ta–N, Ta–Si–N, Ti–Si–N, W–N or a carbide. In 32 scored cases in metallic glasses the same barrier was on average 53% off, and too low in all. So these single hops' barriers and rates shouldn't be taken for those of long-range diffusion. No solution energy was checked.", "known_errors": "Sites differ, so in nitrides and carbides a case's mean solution energy has a standard error of about 0.24 eV (34% of its typical size), and its mean barrier one of 0.23 eV (18%). In other hosts those are 0.16 eV (26%) and 0.18 eV (16%). A missed path leaves a barrier too high, and a missed site leaves a solution energy too high and usually its barrier too low. A settling of the glass that no run exposed counts as binding, and leaves a solution energy too low. The later rounds of the search lowered the first round's top by over 0.1 eV in 161 of 791 voids. In 5% of hops the motion across the top is chiefly the host's, so the barrier of the guest's own step may differ. In 15 cases, a search twice as hard from another seed moved 90 solution energies by a mean of 0.24 eV (31% of their mean size): 22 down and 14 up by over 0.1 eV, and at worst by 2.0. It moved 88 barriers by a mean of 0.29 eV (22% of their mean size): 22 down and 24 up by over 0.1 eV, and at worst by 2.5. It moved those 15 cases' mean barriers by a mean of 0.16 eV (12% of their mean size). Going from the one k-point to the mesh moved 1309 barriers of voids and vacancies by a mean of 0.05 eV (5% of their mean size), and a 3×3×3 mesh then moved 16 voids' barriers by a mean of 0.02 eV (1% of their mean size). VASP's r²SCAN, on the same structures, differed from 23 barriers by a mean of 0.005 eV (0.5% of their mean size). The test of a top's order left 13 voids' barriers unchanged, 12 of them in metallic glasses. Three more, in trial cells of nitrides, gave no comparison, as the repeat found a lower start. No larger cell was tried.", "the_host": {"cells": "3 periodic cells with no surface, chosen from four or five for a low energy and no strong Bragg peak, though so small a cell can be partly ordered or demixed. Learned potentials quenched them from the melt (NEP89, under 1 GPa, at about 100 K/ps; PET-MAD-S 1.6 at about 200 K/ps), with springs to keep hot anions from pairing. The learned PET-MAD-S 1.6 annealed each briefly and kept whichever of 410 or more local disturbances, swaps of unlike atoms among them, lowered it, and r²SCAN relaxed it to about zero stress. Such a glass can still settle further, and a deposited film can be more porous, less pure or crystalline.", "atoms_in_a_cell": {"N": 56, "Si": 16, "W": 40}, "in_r²SCAN_without_spin": {"density_g_cm3": 10.64, "one_cell's_rough_bulk_modulus_GPa": 210, "states_at_the_Fermi_level_per_eV_and_atom": 0.23}}, "over_the_voids": {"solution_energy_eV": {"count": 6, "mean": {"r²SCAN": 1.59, "PBEsol": 1.08, "RPBE": 1.87}, "r²SCAN's_range": [0.54, 3.13], "r²SCAN's_standard_error": 0.44, "methods'_agreement_beyond_0.05_eV": {"on_each_member's_sign": {"agree": 6, "disagree": 0}, "on_each_pair's_order": {"agree": 12, "disagree": 1, "too_close_to_tell": 2}}}, "barrier_eV": {"count": 6, "mean": {"r²SCAN": 2.14, "PBEsol": 2.04, "RPBE": 1.9}, "r²SCAN's_range": [3.08], "r²SCAN's_standard_error": 0.27, "methods'_agreement_beyond_0.05_eV": {"on_each_member's_sign": {"agree": 6, "disagree": 0}, "on_each_pair's_order": {"agree": 13, "disagree": 0, "too_close_to_tell": 2}}}, "top_over_the_element_eV": {"count": 6, "mean": {"r²SCAN": 3.74, "PBEsol": 3.12, "RPBE": 3.77}, "r²SCAN's_range": [2.02, 4.88], "r²SCAN's_standard_error": 0.41, "methods'_agreement_beyond_0.05_eV": {"on_each_member's_sign": {"agree": 6, "disagree": 0}, "on_each_pair's_order": {"agree": 13, "disagree": 1, "too_close_to_tell": 1}}}}, "voids": [{"cell": 1, "solution_energy_eV": {"r²SCAN": 0.68, "PBEsol": 0.38, "RPBE": 1.1}, "barrier_eV": {"r²SCAN": 2.67, "PBEsol": 2.41, "RPBE": 2.45}, "top_over_the_element_eV": {"r²SCAN": 3.34, "PBEsol": 2.8, "RPBE": 3.55}, "end_over_start_eV": {"r²SCAN": 2.5, "PBEsol": 2.03, "RPBE": 2.23}, "log10_of_the_hop's_rate_per_s": {"100 °C": {"r²SCAN": -23.1, "PBEsol": -19.7, "RPBE": -20.2, "spread": 3.4}, "400 °C": {"r²SCAN": -6.8, "PBEsol": -4.9, "RPBE": -5.2, "spread": 1.9}}, "host_settled_by_eV": {"r²SCAN": 0.25}, "in_r²SCAN": {"start's_distance_from_the_void_Å": 2.6, "at_the_start": {"neighbours": {"N": {"count": 3, "shortest_Å": 2.24, "mean_Å": 2.42}, "W": {"count": 3, "shortest_Å": 2.91, "mean_Å": 3.13}}, "charge_e": 0.99, "volume_Å³": 26.3, "moment_μB": 0.0}, "host_atoms_displaced_over_1_Å_at_the_start": {"N": 1, "Si": 1}, "rise_in_the_cell's_pressure_on_insertion_GPa": 1.13, "estimated_change_at_a_relaxed_volume_eV": {"solution_energy": -0.08, "barrier": -0.1}, "at_the_top": {"neighbours": {"N": {"count": 1, "shortest_Å": 2.27, "mean_Å": 2.27}, "W": {"count": 3, "shortest_Å": 2.69, "mean_Å": 2.84}}, "charge_e": 0.46, "volume_Å³": 27.5, "moment_μB": 0.0, "atoms_near": "N 2.04 -0.25 -0.95; W -0.32 1.90 -1.89; W -0.08 -2.09 1.72; N -1.95 -1.55 1.12; N 1.39 2.40 -0.64; N 1.83 -1.80 1.49; N -2.88 0.75 -0.34; Si 2.69 -1.46 0.07; Si -2.84 -0.09 1.15; W 1.28 -0.60 -2.79; N -0.76 3.18 0.94; N -0.19 0.54 -3.37; N -2.21 0.87 2.49"}, "moving_most_across_the_top": "the guest", "at_the_end": {"neighbours": {"N": {"count": 2, "shortest_Å": 2.3, "mean_Å": 2.47}, "W": {"count": 5, "shortest_Å": 2.75, "mean_Å": 3.08}}, "charge_e": 0.37, "volume_Å³": 25.0, "moment_μB": 0.0}, "jump_Å": 2.38, "neighbours_left_behind": 4, "other_atoms_that_moved_over_1_Å": ["N 1.7", "W 1.1"], "band": [[0.0, 0.0], [0.3, 0.07], [0.3, 0.59], [0.4, 1.38], [0.3, 1.78], [0.7, 2.46], [1.3, 2.68], [2.0, 2.59], [2.4, 2.5]], "other_bands'_tops_eV": ["4.42 (to no well)", "3.36 (unfinished)"], "moved_with_spin": false, "rise_in_the_cell's_pressure_from_start_to_top_GPa": 0.94}}, {"cell": 1, "solution_energy_eV": {"r²SCAN": 3.13, "PBEsol": 2.75, "RPBE": 3.18}, "barrier_eV": {"r²SCAN": 1.74, "PBEsol": 1.26, "RPBE": 1.27}, "top_over_the_element_eV": {"r²SCAN": 4.88, "PBEsol": 4.02, "RPBE": 4.44}, "end_over_start_eV": {"r²SCAN": 1.57, "PBEsol": 0.86}, "log10_of_the_hop's_rate_per_s": {"100 °C": {"r²SCAN": -10.6, "PBEsol": -4.2, "RPBE": -4.2, "spread": 6.4}, "400 °C": {"r²SCAN": 0.1, "PBEsol": 3.7, "RPBE": 3.7, "spread": 3.6}}, "in_r²SCAN": {"start's_distance_from_the_void_Å": 1.2, "at_the_start": {"neighbours": {"N": {"count": 1, "shortest_Å": 2.47, "mean_Å": 2.47}, "Si": {"count": 1, "shortest_Å": 2.79, "mean_Å": 2.79}, "W": {"count": 5, "shortest_Å": 2.72, "mean_Å": 2.9}}, "charge_e": 0.29, "volume_Å³": 22.0, "moment_μB": 0.0}, "host_atoms_displaced_over_1_Å_at_the_start": {"N": 1}, "rise_in_the_cell's_pressure_on_insertion_GPa": 3.66, "estimated_change_at_a_relaxed_volume_eV": {"solution_energy": -0.26, "barrier": -0.12}, "at_the_top": {"neighbours": {"N": {"count": 2, "shortest_Å": 2.48, "mean_Å": 2.52}, "W": {"count": 4, "shortest_Å": 2.86, "mean_Å": 3.03}}, "charge_e": 0.67, "volume_Å³": 23.0, "moment_μB": 0.0, "atoms_near": "N -1.25 -0.31 -2.12; N 0.18 1.00 2.35; N 2.67 0.30 0.09; W 0.12 -1.02 2.66; W 1.05 2.28 -1.41; W 1.82 -2.00 -1.06; N 1.65 0.68 -2.29; N 1.23 2.76 0.43; N -2.35 -2.09 -0.05; Si -2.60 -1.13 -1.45; N 0.14 -2.56 -2.03; N -0.83 2.57 -1.99; Si -1.27 1.21 -2.89; N 1.33 -3.12 0.47; W 0.45 -1.00 -3.28"}, "moving_most_across_the_top": "the guest", "at_the_end": {"neighbours": {"N": {"count": 1, "shortest_Å": 2.36, "mean_Å": 2.36}, "W": {"count": 6, "shortest_Å": 2.85, "mean_Å": 3.19}}, "charge_e": 0.73, "volume_Å³": 22.9, "moment_μB": 0.0}, "jump_Å": 3.09, "neighbours_left_behind": 5, "other_atoms_that_moved_over_1_Å": ["W 1.8", "W 1.6", "N 1.3", "Si 1.1"], "band": [[0.0, 0.0], [0.1, 0.26], [0.1, 0.83], [0.3, 1.29], [1.4, 1.3], [1.5, 0.35], [1.6, 0.03], [1.9, 1.28], [2.5, 1.77], [2.9, 1.31], [3.1, 1.47]], "band's_warnings": ["neb_end_point"], "other_bands'_tops_eV": ["3.08", "3.30", "10.40 (unfinished)"], "moved_with_spin": false, "rise_in_the_cell's_pressure_from_start_to_top_GPa": 0.75}}, {"cell": 2, "solution_energy_eV": {"r²SCAN": 0.54, "PBEsol": 0.19, "RPBE": 1.11}, "barrier_eV": {"r²SCAN": 3.08, "PBEsol": 2.97, "RPBE": 2.89}, "top_over_the_element_eV": {"r²SCAN": 3.61, "PBEsol": 3.16, "RPBE": 4.0}, "end_over_start_eV": {"r²SCAN": 2.42, "PBEsol": 2.25, "RPBE": 2.29}, "log10_of_the_hop's_rate_per_s": {"100 °C": {"r²SCAN": -28.7, "PBEsol": -27.2, "RPBE": -26.1, "spread": 2.6}, "400 °C": {"r²SCAN": -9.9, "PBEsol": -9.1, "RPBE": -8.5, "spread": 1.4}}, "in_r²SCAN": {"start's_distance_from_the_void_Å": 1.6, "at_the_start": {"neighbours": {"N": {"count": 1, "shortest_Å": 2.5, "mean_Å": 2.5}, "W": {"count": 5, "shortest_Å": 2.84, "mean_Å": 3.11}}, "charge_e": 0.18, "volume_Å³": 27.6, "moment_μB": 0.0, "cell's_moment_μB": 0.7, "atoms_near": "N 0.06 2.15 -1.27; W 0.92 -2.66 0.39; W 1.92 0.97 1.91; N -2.29 1.78 -0.01; N 1.88 -1.44 1.91; Si -1.62 2.05 -1.60; W 3.14 -0.61 0.42; W -1.20 -2.51 -1.65; N 0.87 -2.74 -1.60; W -1.51 -2.74 1.29; N 0.99 2.70 1.79; Si 0.65 -1.33 3.12; N -1.89 0.87 -2.79; N -1.04 -1.59 2.94; N -3.09 -0.77 1.46; Si -3.47 0.59 0.45"}, "host_atoms_displaced_over_1_Å_at_the_start": {"N": 3, "Si": 2}, "rise_in_the_cell's_pressure_on_insertion_GPa": 1.46, "estimated_change_at_a_relaxed_volume_eV": {"solution_energy": -0.03, "barrier": -0.29}, "at_the_top": {"neighbours": {"N": {"count": 2, "shortest_Å": 2.3, "mean_Å": 2.37}, "Si": {"count": 1, "shortest_Å": 2.97, "mean_Å": 2.97}, "W": {"count": 3, "shortest_Å": 2.64, "mean_Å": 3.09}}, "charge_e": 0.69, "volume_Å³": 26.3, "moment_μB": 0.1, "cell's_moment_μB": 1.0, "atoms_near": "N -2.08 0.42 0.88; N 0.60 1.86 -1.45; W 0.81 -2.49 0.34; N -0.58 -2.10 1.79; Si -1.44 1.67 1.99; N -0.10 2.64 1.37; Si 1.27 0.77 -2.71; W -1.36 1.70 -2.22; Si 0.70 3.04 -0.16; N -0.27 0.37 -3.27; N 2.87 -1.66 -0.16; Si -1.48 -2.97 -0.62; Si -3.11 1.34 -0.11; N -1.23 0.45 3.14; W -2.41 -1.29 2.23; N -2.18 2.73 -0.56; N 2.26 -0.63 -2.68"}, "moving_most_across_the_top": "the guest", "at_the_end": {"neighbours": {"N": {"count": 1, "shortest_Å": 2.33, "mean_Å": 2.33}, "W": {"count": 4, "shortest_Å": 2.71, "mean_Å": 2.93}}, "charge_e": 0.58, "volume_Å³": 20.9, "moment_μB": 0.0, "cell's_moment_μB": 0.8}, "jump_Å": 4.67, "neighbours_left_behind": 5, "other_atoms_that_moved_over_1_Å": ["Si 3.0"], "band": [[0.0, 0.0], [0.1, 0.42], [0.1, 0.82], [0.1, 0.65], [1.3, 1.61], [2.8, 3.01], [4.0, 2.01], [4.2, 1.79], [4.2, 1.96], [4.5, 2.21], [4.7, 2.42]], "band's_warnings": ["neb_end_point"], "other_bands'_tops_eV": ["4.64"], "proposed_paths_that_gave_no_band": 1, "moved_with_spin": false, "rise_in_the_cell's_pressure_from_start_to_top_GPa": 2.73}}, {"cell": 2, "solution_energy_eV": {"r²SCAN": 2.52, "PBEsol": 1.98, "RPBE": 2.45}, "barrier_eV": {"r²SCAN": 1.98, "PBEsol": 2.2, "RPBE": 1.81}, "top_over_the_element_eV": {"r²SCAN": 4.5, "PBEsol": 4.19, "RPBE": 4.26}, "end_over_start_eV": {"r²SCAN": 1.7, "PBEsol": 2.03, "RPBE": 1.55}, "log10_of_the_hop's_rate_per_s": {"100 °C": {"r²SCAN": -13.9, "PBEsol": -16.8, "RPBE": -11.5, "spread": 5.3}, "400 °C": {"r²SCAN": -1.7, "PBEsol": -3.3, "RPBE": -0.4, "spread": 2.9}}, "in_r²SCAN": {"start's_distance_from_the_void_Å": 1.7, "at_the_start": {"neighbours": {"N": {"count": 2, "shortest_Å": 2.41, "mean_Å": 2.51}, "Si": {"count": 1, "shortest_Å": 2.87, "mean_Å": 2.87}, "W": {"count": 6, "shortest_Å": 2.76, "mean_Å": 3.12}}, "charge_e": null, "moment_μB": 0.0, "atoms_near": "N -1.95 0.17 -1.40; N 0.16 0.79 2.49; N 0.26 -1.63 -2.16; W -0.02 -1.36 2.40; N 2.61 -0.22 -1.09; Si 0.15 2.82 -0.51; W 2.42 1.57 -0.29; W -1.47 1.78 2.12; W -3.00 0.80 0.44; W -1.81 -1.57 -2.20; N -1.96 -2.76 -0.78; N -3.19 -1.04 1.13; W 2.21 -2.06 -1.85; Si 2.48 -1.49 2.07; N -0.29 -3.25 1.48; W 2.08 0.85 2.79"}, "host_atoms_displaced_over_1_Å_at_the_start": {"N": 3}, "rise_in_the_cell's_pressure_on_insertion_GPa": 3.67, "estimated_change_at_a_relaxed_volume_eV": {"solution_energy": -0.25, "barrier": -0.23}, "at_the_top": {"neighbours": {"N": {"count": 3, "shortest_Å": 2.18, "mean_Å": 2.3}, "Si": {"count": 1, "shortest_Å": 2.62, "mean_Å": 2.62}, "W": {"count": 4, "shortest_Å": 3.01, "mean_Å": 3.26}}, "charge_e": 1.2, "volume_Å³": 20.6, "moment_μB": 0.0}, "moving_most_across_the_top": "W, 3.4 Å from the guest", "at_the_end": {"neighbours": {"N": {"count": 3, "shortest_Å": 2.18, "mean_Å": 2.29}, "Si": {"count": 1, "shortest_Å": 2.66, "mean_Å": 2.66}, "W": {"count": 4, "shortest_Å": 3.05, "mean_Å": 3.27}}, "charge_e": 1.27, "volume_Å³": 20.1, "moment_μB": 0.0}, "jump_Å": 2.18, "neighbours_left_behind": 7, "other_atoms_that_moved_over_1_Å": ["W 2.9", "Si 1.2"], "band": [[0.0, 0.0], [0.1, 0.13], [0.4, 0.37], [0.7, 0.94], [1.0, 1.31], [1.1, 1.69], [1.1, 0.69], [1.1, 0.5], [1.4, 1.17], [1.9, 2.01], [2.2, 1.72]], "other_bands'_tops_eV": ["6.39 (unfinished)"], "proposed_paths_that_gave_no_band": 1, "moved_with_spin": false, "rise_in_the_cell's_pressure_from_start_to_top_GPa": 1.39}}, {"cell": 3, "solution_energy_eV": {"r²SCAN": 0.82, "PBEsol": 0.18, "RPBE": 1.24}, "end_over_start_eV": {"PBEsol": 0.88, "RPBE": 0.53}, "log10_of_the_hop's_rate_per_s": {"100 °C": {"r²SCAN": -3.2, "PBEsol": -3.6, "RPBE": -0.8, "spread": 2.8}, "400 °C": {"r²SCAN": 4.2, "PBEsol": 4.0, "RPBE": 5.6, "spread": 1.6}}, "host_settled_in_another_run_by_eV": {"r²SCAN": 0.83}, "in_r²SCAN": {"start's_distance_from_the_void_Å": 0.4, "at_the_start": {"neighbours": {"N": {"count": 2, "shortest_Å": 2.43, "mean_Å": 2.46}, "W": {"count": 6, "shortest_Å": 2.94, "mean_Å": 3.27}}, "charge_e": 0.75, "volume_Å³": 23.1, "moment_μB": 0.0, "atoms_near": "N 2.40 -0.34 0.18; N -2.13 -0.17 1.29; N -0.78 -2.27 -1.15; N -0.33 2.74 -0.85; W -0.17 -2.86 0.63; Si 2.74 1.34 0.14; N 1.81 2.42 1.13; W -1.25 0.82 2.88; W -0.26 2.91 1.43; W -0.65 1.75 -2.67; W -3.19 -1.05 -0.04; N 2.42 2.14 -1.35; W 2.42 -2.20 1.36; Si 0.41 -0.92 3.45"}, "host_atoms_displaced_over_1_Å_at_the_start": {"N": 1, "W": 2}, "rise_in_the_cell's_pressure_on_insertion_GPa": 0.78, "estimated_change_at_a_relaxed_volume_eV": {"solution_energy": -0.04, "barrier": -0.1}, "at_the_top": {"neighbours": {"N": {"count": 1, "shortest_Å": 2.15, "mean_Å": 2.15}, "Si": {"count": 1, "shortest_Å": 3.0, "mean_Å": 3.0}, "W": {"count": 6, "shortest_Å": 2.75, "mean_Å": 3.15}}, "charge_e": 0.7, "volume_Å³": 22.1, "moment_μB": 0.0}, "moving_most_across_the_top": "the guest", "at_the_end": {"neighbours": {"N": {"count": 1, "shortest_Å": 2.17, "mean_Å": 2.17}, "W": {"count": 6, "shortest_Å": 2.69, "mean_Å": 3.04}}, "charge_e": 0.39, "volume_Å³": 22.7, "moment_μB": 0.0}, "jump_Å": 1.82, "neighbours_left_behind": 4, "other_atoms_that_moved_over_1_Å": ["W 1.2"], "band": [[0.0, 0.0], [0.2, 0.16], [0.4, 0.26], [0.4, 0.55], [0.6, 1.02], [1.0, 1.14], [1.5, 0.89], [1.8, 0.56], [1.8, 0.59]], "band's_warnings": ["neb_end_point"], "other_bands'_tops_eV": ["1.72 (to no well)"], "proposed_paths_that_gave_no_band": 1, "moved_with_spin": false, "rise_in_the_cell's_pressure_from_start_to_top_GPa": 1.18}}, {"cell": 3, "doubts": ["Some of these results are doubtful; see the notes after them."], "solution_energy_eV": {"r²SCAN": 1.88, "PBEsol": 0.99, "RPBE": 2.13}, "barrier_eV": {"r²SCAN": 2.19, "PBEsol": 2.16, "RPBE": 1.98}, "top_over_the_element_eV": {"r²SCAN": 4.07, "PBEsol": 3.15, "RPBE": 4.11}, "end_over_start_eV": {"r²SCAN": 1.05, "PBEsol": 0.86, "RPBE": 0.99}, "log10_of_the_hop's_rate_per_s": {"100 °C": {"r²SCAN": -16.7, "PBEsol": -16.3, "RPBE": -13.9, "spread": 2.8}, "400 °C": {"r²SCAN": -3.3, "PBEsol": -3.0, "RPBE": -1.7, "spread": 1.6}}, "host_settled_by_eV": {"r²SCAN": 1.71}, "in_r²SCAN": {"start's_distance_from_the_void_Å": 2.6, "at_the_start": {"neighbours": {"N": {"count": 3, "shortest_Å": 2.23, "mean_Å": 2.42}, "Si": {"count": 1, "shortest_Å": 2.96, "mean_Å": 2.96}, "W": {"count": 3, "shortest_Å": 2.9, "mean_Å": 3.03}}, "charge_e": 1.13, "volume_Å³": 20.3, "moment_μB": 0.0}, "host_atoms_displaced_over_1_Å_at_the_start": {"N": 2, "W": 2}, "rise_in_the_cell's_pressure_on_insertion_GPa": 0.13, "estimated_change_at_a_relaxed_volume_eV": {"solution_energy": -0.01, "barrier": -0.01}, "at_the_top": {"neighbours": {"N": {"count": 3, "shortest_Å": 2.19, "mean_Å": 2.37}, "Si": {"count": 1, "shortest_Å": 2.92, "mean_Å": 2.92}, "W": {"count": 2, "shortest_Å": 2.87, "mean_Å": 2.93}}, "charge_e": 1.17, "volume_Å³": 20.9, "moment_μB": 0.0, "atoms_near": "N 0.19 0.16 -2.18; N 1.12 1.61 1.29; N -1.32 -2.13 -0.54; N -0.66 -0.17 2.72; W -2.69 1.00 -0.15; N -1.37 2.55 -0.20; Si 0.84 0.67 2.72; W -1.76 -0.64 -2.33; Si -2.21 0.47 2.26; N 1.25 -2.95 -1.05; N 1.74 -0.76 2.80; N 0.50 -3.09 1.58; Si 1.42 -0.37 -3.22; Si 1.86 -2.98 0.53; Si -0.40 -3.16 -1.59"}, "moving_most_across_the_top": "N, 5.3 Å from the guest", "at_the_end": {"neighbours": {"N": {"count": 3, "shortest_Å": 2.23, "mean_Å": 2.28}, "W": {"count": 5, "shortest_Å": 2.88, "mean_Å": 3.28}}, "charge_e": 1.46, "volume_Å³": 19.9, "moment_μB": 0.0}, "jump_Å": 1.8, "neighbours_left_behind": 2, "other_atoms_that_moved_over_1_Å": ["W 2.8", "W 2.3"], "band": [[0.0, 0.0], [0.0, 1.05], [0.1, 0.42], [0.2, 1.24], [0.2, 0.87], [0.2, 2.16], [0.2, 1.79], [0.2, 1.59], [0.3, 0.89], [0.4, 0.4], [1.8, 0.89]], "band's_warnings": ["neb_end_point"], "other_bands'_tops_eV": ["3.38", "2.64 (unfinished)", "3.38 (unfinished)"], "proposed_paths_that_gave_no_band": 1, "moved_with_spin": false, "rise_in_the_cell's_pressure_from_start_to_top_GPa": 0.17}, "notes_on_the_results": {"doubts": ["The guest was still finding lower places when its search ended, so fewer ways out of the last were tried.", "The motion across the top is chiefly that of other atoms, so the barrier of the hopping atom's own step may differ.", "The host settled by 1.7 eV around this guest, so its cell is no longer quite the one that other guests met."]}}], "run_times": ["a search for paths on the learned potential PET-MAD-S 1.6 (113 atoms): 5,239 s on 16 vCPUs (Intel Xeon).", "r²SCAN relaxations and elastic bands in our DFT code, for a guest in a void, 23 runs (113 atoms): 16 to 251 s each on one H100.", "searches for saddles and their ends with a learned potential, and not DFT, 10 runs (113 atoms): 18 to 177 s each on one shared H100.", "a search for paths on the learned potential PET-MAD-S 1.6, 5 runs (113 atoms): 1,704 to 3,262 s each on 4 vCPUs (AMD EPYC).", "searches for lower electronic states, and single points in r²SCAN, PBEsol and RPBE, in our DFT code, 10 runs (112 to 113 atoms): 29 to 118 s each on one H100.", "r²SCAN relaxation of an element's crystal in our DFT code (2 atoms): 18 s on 8 vCPUs (AMD EPYC).", "PBEsol relaxation of an element's crystal in our DFT code (2 atoms): 12 s on 8 vCPUs (AMD EPYC).", "RPBE relaxation of an element's crystal in our DFT code (2 atoms): 13 s on 8 vCPUs (AMD EPYC).", "searches for lower electronic states, and single points in r²SCAN, PBEsol and RPBE, in our DFT code, 2 runs (112 atoms): 36 to 47 s each on one H200."]}